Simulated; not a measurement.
{"formula": "Y2Cu3Al5", "space_group": "Ibam", "property": "optical response and colour of a metal", "method": {"name": "r²SCAN", "program": "dft", "known_error": "In our tests on 21 metals, its reflectance near 633 nm missed the measured one by 4 percentage points in the median, but by 19 to 28 in copper, TiN and AuAl₂, and in an earlier test by 38 in VN."}, "notes": ["The spectrum is that of independent particles, without local fields or spin–orbit coupling. The free electrons' damping isn't calculated, but taken as 0.1 eV. The transitions between bands are smeared by 0.1 eV, and their lifetimes, which would smooth peaks and dips, are left out.", "A reflectance is a flat surface's at normal incidence, and the colour is that of its mirror reflection in daylight. They and ε are means over polarisations. The film is free-standing and has that mean ε, and the sunlight is AM1.5G. The sphere is far smaller than the wavelength, and a value for a range is a mean over photon energy. The dip is the lowest clear local minimum from 390 to 750 nm, and its place is only rough.", "r²SCAN puts the filled d bands of Cu too high, so any transitions from them begin too low, in a true metal by some tenths of an eV.", "The lowest plasmon is taken as the first energy at which ε₁ rises through zero with an ε₂ under 2, or under 5 if that zero is sharp. The strongest peak of energy loss can lie far higher. Over 8 eV ε₁ often grazes zero, so the plasmon can be many eV wide, and another zero could have counted. Its energy hasn't been tested against measurement."], "structure": {"cell": {"a": 10.356, "b": 11.603, "c": 5.833}, "sites": [["Y", "8j", 0.2436, 0.3686, 0], ["Cu", "4a", 0, 0, 0.25], ["Cu", "8j", 0.1275, 0.6271, 0], ["Al", "4b", 0.5, 0, 0.25], ["Al", "8g", 0, 0.2472, 0.25], ["Al", "8j", 0.145, 0.1087, 0]], "relaxed_in": "r²SCAN", "starting_structure": "a calculated one from the Alexandria database"}, "values": {"unscreened_plasma_energy_of_free_electrons_eV": 4.31, "least_unscreened_plasma_energy_over_polarisations_eV": 4.08, "polarisation_of_plasmon_and_onset": "none, as they are those of the mean ε", "lowest_plasmon_eV": 14.27, "interband_onset_eV": null, "reflectance_percent": {"450 nm": 49, "550 nm": 47, "633 nm": 46, "650 nm": 46}, "permittivity_at_633_nm": {"ε1": 1.3, "ε2": 14}, "dip_in_reflectance": {"wavelength_nm": 630, "reflectance_percent": 46}, "interband_ε2": {"0.5 eV": 80, "0.75 eV": 39, "1 eV": 28, "1.25 eV": 20, "1.5 eV": 14, "2 eV": 14, "3 eV": 16, "5 eV": 7.4}, "colour_CIELAB": {"L*": 74, "a*": 0, "b*": -2, "C*": 2}, "sunlight_absorbed_by_an_opaque_piece_percent": 40, "daylight_through_a_10_nm_film_percent": 29, "width_of_hyperbolic_range_eV": 0.0, "absorption_of_a_small_sphere_in_water_um2_per_um3": {"400 to 700 nm": 16, "700 to 1350 nm": 7.2}, "mean_interband_ε2_from_800_to_2500_nm": 32}, "ground_state": {"method": "r²SCAN", "program": "dft", "energy_above_hull_meV_per_atom": 27, "magnetic_order": "none"}, "notes_on_the_results": {"notes": ["The free electrons' plasma energy is 4.31 eV (4.1 along a, 4.5 along b and 4.3 along c). The mean ε₁ first rises through zero at 1.86 eV, but with an ε₂ of 13 that is too damped to count as a plasmon. The lowest zero that is sharp, or has little loss, is the plasmon at 14.27 eV.", "Up to 8 eV, the mean ε₂ of the transitions between bands has a local peak of 16 at 2.7 eV. It is already over 1 at 0.3 eV, the lowest energy that is looked at, so no onset is given. A clear window, in which it stays under 1 just above the plasmon, is looked for only where the plasmon lies under 5 eV.", "At 633 nm, depending on the polarisation, it reflects 48% along a, 45% along b and 45% along c, a contrast of 4 points by the unrounded values.", "The absorption of a small sphere of it in water has no strong, clear peak between 0.5 and 5 eV, but rises to 68 μm² per μm³ by 5 eV. The sphere's plasmon needs ε₁ near −3.5 and a small ε₂.", "From 3.01 eV to 3.36 eV, ε₁ is negative for one polarisation and positive for another, and that is the widest of several such stretches. But to count as hyperbolic it has to be larger in size than ε₂ in both, and no such range is 0.05 eV wide. Within that stretch it comes nearest at 3.28 eV, where ε is −1.7 + 15i along a, 0.68 + 16i along b and −0.48 + 15i along c."]}, "run_times": {"this_property": ["r²SCAN single point with independent-particle optics (20 atoms, 180 k-points, 90-point k-mesh for the optics, 219 bands, k·p interpolation between the k-points): 53 s on 16 vCPUs (Intel Xeon)."]}}